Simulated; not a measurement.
{"formula": "Sc8Ge3PS4", "space_group": "R-3m", "property": "electric field gradients and quadrupole couplings", "method": {"name": "r²SCAN", "program": "dft", "known_error": "In our tests on 74 crystals, 83 quadrupole couplings of various elements lay typically 10% from the measured ones, and within 25% four times in five, though small ones can be far off."}, "notes": ["The gradients are for atoms at rest. Vzz is the tensor's principal value of largest size. A coupling is the size of eQVzz/h, for the isotope's tabulated quadrupole moment Q (Stone, IAEA, INDC(NDS)-0833, 2021). A site's number counts its element's sites in the structure's order."], "caution": "Some of these results are doubtful; see the notes after them.", "values": {"sites": {"Sc1": {"Vzz_1e21_V_per_m2": 0.18, "asymmetry": 0.0, "Vzz_axis": "along c", "isotope": "45Sc", "quadrupole_coupling_size_MHz": 0.939, "highest_NQR_line_MHz": 0.201}, "Sc2": {"Vzz_1e21_V_per_m2": 0.83, "asymmetry": 0.29, "Vzz_axis": "along its bonds to P and S", "isotope": "45Sc", "quadrupole_coupling_size_MHz": 4.39, "highest_NQR_line_MHz": 0.933}, "Ge": {"Vzz_1e21_V_per_m2": 1.41, "asymmetry": 0.91, "isotope": "73Ge", "quadrupole_coupling_size_MHz": 6.68, "highest_NQR_line_MHz": 1.04}, "P": {"Vzz_1e21_V_per_m2": 0.37, "asymmetry": 0.0}, "S1": {"Vzz_1e21_V_per_m2": -0.97, "asymmetry": 0.0, "isotope": "33S", "quadrupole_coupling_size_MHz": 1.63, "highest_NQR_line_MHz": 0.815}, "S2": {"Vzz_1e21_V_per_m2": -1.16, "asymmetry": 0.33, "isotope": "33S", "quadrupole_coupling_size_MHz": 1.94, "highest_NQR_line_MHz": 0.989}}}, "structure": {"cell": {"a": 7.556, "c": 18.647}, "sites": [["Sc", "6c", 0, 0, 0.2501], ["Sc", "18h", 0.1659, 0.8341, 0.5816], ["Ge", "9d", 0.5, 0, 0.5], ["P", "3b", 0, 0, 0.5], ["S", "3a", 0, 0, 0], ["S", "9e", 0.5, 0, 0]], "relaxed_in": "r²SCAN", "starting_structure": "a calculated one from the Alexandria database"}, "ground_state": {"method": "r²SCAN", "program": "dft", "energy_above_hull_meV_per_atom": 13, "magnetic_order": "none"}, "notes_on_the_results": {"notes": ["At Ge, P, S1 and S2, a coarser mesh of k-points may change the gradient by up to a quarter, or by 0.04 × 10²¹ V/m² where it is small.", "Where the asymmetry is near 1, Vzz's sign and axis say little."]}, "run_times": {"this_property": ["r²SCAN single point with electric field gradients, 2 runs (16 atoms): 9 s (7×7×7 k-mesh) and 15 s (9×9×9 k-mesh) on 16 vCPUs (AMD EPYC)."]}}